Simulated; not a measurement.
{"material": "GaAs₀.₈₇₅P₀.₁₂₅/Ge on Ge(110)", "family": "junctions between semiconductors of different families", "design": {"substrate": "Ge", "face": "110", "first": "GaAs0.875P0.125", "second": "Ge"}, "junction": "GaAs₀.₈₇₅P₀.₁₂₅/Ge on Ge(110)", "substrate": "Ge", "face": "110", "method": "VASP. Each layer is strained to the substrate's lattice and relaxed in r²SCAN+rVV10. Its band edges are HSE06's, plus the shift that spin–orbit coupling gives the valence edge in r²SCAN. A superlattice of the two, relaxed in r²SCAN, lines them up. An alloy's conduction edge is the centre of its lowest unfolded valley. Its valence edge comes from the centre of its cell's three top levels, split again by the standard three-band formula, with its parents' calculated splitting under this strain and the cell's own strength of spin–orbit coupling.", "check_against_measurements": {"summary": "Against 14 measured junctions between families, the barrier for holes missed by 0.38 eV on average and by up to 0.75. Ten have germanium or its tin alloy as one side, six of them from one laboratory, and all ten steps came out too large in size. Only two join a III–V to a II–VI, and both came out about 0.2 eV too small. The other two, with silicon and copper chloride, came out 0.6 eV too small, and silicon-rich layers were left out of these rules after that was seen. Ten were measured on (001), where the offset depends on the interface's make-up, and all were calculated on (110). Barriers for electrons missed by 0.34 on average, their changes were no better than predicting none, and the gaps weren't scored.", "properties": {"barrier for holes": {"bar": "missed, with values 0.38 eV off on average against a bar of 0.34, though its error in a change is 0.17 where predicting no change has 0.49", "least_change_taken_as_resolved": "0.65 eV"}}, "failed": {"barrier for electrons": "an error in a change of 0.34 eV, against a bar of 0.17 and 0.33 for predicting no change"}}, "limits": "The atoms are at rest and the interfaces abrupt. Each layer is taken as coherent and uniform, whether or not it could be grown so. This method's gaps are mostly too small, by up to about 0.3 eV in cubic III–V compounds, 0.5 in cubic II–VI ones and 0.9 in ZnO, so it can close a narrow gap that is really open. Real interfaces between families mix and dope each other, which is left out. Against the centre of the top levels in cells of 256 atoms, in r²SCAN without spin–orbit coupling, an alloy's valence edge was mostly within 0.04 eV, but up to 0.12 too low in alloys of very unlike anions, whose highest, partly localised level lay up to 0.18 above it. The small cell also mixes the valleys, so the conduction edge can lie 0.3 eV above the cell's lowest level, and is then uncertain by about 0.1.", "definition": "A barrier is the step in energy that a carrier meets in passing from the first layer into the second, as the mean of the superlattice's two interfaces. For electrons it is the second layer's conduction edge less the first's, and for holes the first layer's valence edge less the second's.", "barriers_eV": {"HSE06": {"electrons": -0.055, "holes": -0.608}, "HSE06 with spin–orbit coupling": {"electrons": -0.055, "holes": -0.617}}, "alignment_as_calculated": "of type I, with both carriers in the second layer, though its smaller barrier is near enough to zero for the method's error to change the type", "first_layer": {"material": "GaAs0.875P0.125", "cell": "one special quasirandom structure of 32 atoms", "unstrained_a_by_Vegards_law_A": 5.624, "mean_strain_in_plane_percent": 0.46, "strain_along_growth_axis_percent": -0.27, "mean_tensile_stress_in_plane_GPa": 0.8, "mean_bond_lengths_A": {"Ga–As": 2.449, "Ga–P": 2.386}, "band_gap_eV": {"HSE06": 1.474, "HSE06 with spin–orbit coupling": 1.388}, "HSE06_valleys_above_conduction_edge_eV": {"Γ": [0.0], "L": [0.27, 0.27, 0.34, 0.34], "Δ": [0.53, 0.53, 0.55], "X": [0.56, 0.56, 0.57]}, "splitting_of_top_two_valence_bands_from_its_parents_under_this_strain_eV": 0.035, "small_cells_own_highest_level_above_the_valence_edge_eV": 0.003, "structure_before_relaxing": {"cell_A": [[7.99, 0.0, 0.0], [0.0, 11.3, 0.0], [0.0, 0.0, 7.932]], "symbols": ["Ga", "As", "Ga", "As", "Ga", "As", "Ga", "As", "Ga", "As", "Ga", "As", "Ga", "As", "Ga", "As", "Ga", "As", "Ga", "As", "Ga", "P", "Ga", "As", "Ga", "As", "Ga", "As", "Ga", "As", "Ga", "P"], "positions_A": [[0.0, 0.0, 0.991], [0.0, 1.412, 2.974], [1.998, 2.825, 2.974], [1.998, 4.238, 0.991], [0.0, 0.0, 4.957], [0.0, 1.412, 6.94], [1.998, 2.825, 6.94], [1.998, 4.238, 4.957], [0.0, 5.65, 0.991], [0.0, 7.062, 2.974], [1.998, 8.475, 2.974], [1.998, 9.888, 0.991], [0.0, 5.65, 4.957], [0.0, 7.062, 6.94], [1.998, 8.475, 6.94], [1.998, 9.888, 4.957], [3.995, 0.0, 0.991], [3.995, 1.412, 2.974], [5.993, 2.825, 2.974], [5.993, 4.238, 0.991], [3.995, 0.0, 4.957], [3.995, 1.412, 6.94], [5.993, 2.825, 6.94], [5.993, 4.238, 4.957], [3.995, 5.65, 0.991], [3.995, 7.062, 2.974], [5.993, 8.475, 2.974], [5.993, 9.888, 0.991], [3.995, 5.65, 4.957], [3.995, 7.062, 6.94], [5.993, 8.475, 6.94], [5.993, 9.888, 4.957]]}, "structure_after_relaxing": {"cell_A": [[7.99, 0.0, 0.0], [0.0, 11.3, 0.0], [0.0, 0.0, 7.932]], "symbols": ["Ga", "As", "Ga", "As", "Ga", "As", "Ga", "As", "Ga", "As", "Ga", "As", "Ga", "As", "Ga", "As", "Ga", "As", "Ga", "As", "Ga", "P", "Ga", "As", "Ga", "As", "Ga", "As", "Ga", "As", "Ga", "P"], "positions_A": [[-0.002, -0.002, 0.988], [-0.008, 1.403, 2.983], [2.0, 2.81, 2.982], [2.006, 4.227, 0.983], [-0.047, -0.039, 4.961], [-0.007, 1.407, 6.933], [2.045, 2.773, 6.933], [2.005, 4.227, 4.966], [-0.006, 5.647, 0.984], [-0.007, 7.076, 2.982], [2.004, 8.485, 2.977], [2.006, 9.903, 0.984], [0.0, 5.636, 4.966], [-0.008, 7.077, 6.934], [1.997, 8.474, 6.937], [2.004, 9.906, 4.965], [3.998, 0.034, 0.948], [4.003, 1.401, 2.982], [5.99, 2.821, 2.974], [5.985, 4.229, 0.983], [4.04, -0.003, 5.001], [4.004, 1.4, 6.933], [5.947, 2.784, 6.941], [5.985, 4.228, 4.965], [4.002, 5.658, 0.992], [4.003, 7.079, 2.982], [5.986, 8.52, 3.02], [5.985, 9.901, 0.985], [3.995, 5.648, 4.957], [4.003, 7.078, 6.933], [5.993, 8.511, 6.898], [5.985, 9.901, 4.966]]}}, "second_layer": {"material": "Ge", "cell": "four atoms", "unstrained_a_by_Vegards_law_A": 5.65, "mean_strain_in_plane_percent": 0.0, "strain_along_growth_axis_percent": -0.0, "mean_tensile_stress_in_plane_GPa": -0.1, "mean_bond_lengths_A": {"Ge–Ge": 2.447}, "band_gap_eV": {"HSE06": 0.812, "HSE06 with spin–orbit coupling": 0.716}, "HSE06_valleys_above_conduction_edge_eV": {"L": [-0.0, -0.0, 0.0, 0.0], "Γ": [0.09], "Δ": [0.24, 0.24, 0.24], "X": [0.44, 0.44, 0.44]}, "r2SCAN_splitting_of_top_two_valence_bands_eV": 0.0, "structure_before_relaxing": {"cell_A": [[3.995, 0.0, 0.0], [0.0, 5.65, 0.0], [0.0, 0.0, 3.995]], "symbols": ["Ge", "Ge", "Ge", "Ge"], "positions_A": [[0.0, 0.0, 0.999], [0.0, 1.412, 2.996], [1.998, 2.825, 2.996], [1.998, 4.238, 0.999]]}, "structure_after_relaxing": {"cell_A": [[3.995, 0.0, 0.0], [0.0, 5.65, 0.0], [0.0, 0.0, 3.995]], "symbols": ["Ge", "Ge", "Ge", "Ge"], "positions_A": [[0.0, 0.0, 0.999], [0.0, 1.412, 2.996], [1.998, 2.825, 2.996], [1.998, 4.238, 0.999]]}}, "superlattice_before_relaxing": {"cell_A": [[7.99, 0.0, 0.0], [0.0, 11.3, 0.0], [0.0, 0.0, 31.845]], "symbols": ["Ga", "As", "Ga", "As", "Ga", "As", "Ga", "As", "Ga", "As", "Ga", "As", "Ga", "As", "Ga", "As", "Ga", "As", "Ga", "As", "Ga", "P", "Ga", "As", "Ga", "As", "Ga", "As", "Ga", "As", "Ga", "P", "Ga", "As", "Ga", "As", "Ga", "As", "Ga", "As", "Ga", "As", "Ga", "As", "Ga", "As", "Ga", "As", "Ga", "As", "Ga", "As", "Ga", "P", "Ga", "As", "Ga", "As", "Ga", "As", "Ga", "As", "Ga", "P", "Ge", "Ge", "Ge", "Ge", "Ge", "Ge", "Ge", "Ge", "Ge", "Ge", "Ge", "Ge", "Ge", "Ge", "Ge", "Ge", "Ge", "Ge", "Ge", "Ge", "Ge", "Ge", "Ge", "Ge", "Ge", "Ge", "Ge", "Ge", "Ge", "Ge", "Ge", "Ge", "Ge", "Ge", "Ge", "Ge", "Ge", "Ge", "Ge", "Ge", "Ge", "Ge", "Ge", "Ge", "Ge", "Ge", "Ge", "Ge", "Ge", "Ge", "Ge", "Ge", "Ge", "Ge", "Ge", "Ge", "Ge", "Ge", "Ge", "Ge", "Ge", "Ge", "Ge", "Ge"], "positions_A": [[7.988, 11.298, 0.988], [7.982, 1.403, 2.983], [2.0, 2.81, 2.982], [2.006, 4.227, 0.983], [7.943, 11.261, 4.961], [7.983, 1.407, 6.933], [2.045, 2.773, 6.933], [2.005, 4.227, 4.966], [7.984, 5.647, 0.984], [7.983, 7.076, 2.982], [2.004, 8.485, 2.977], [2.006, 9.903, 0.984], [0.0, 5.636, 4.966], [7.982, 7.077, 6.934], [1.997, 8.474, 6.937], [2.004, 9.906, 4.965], [3.998, 0.034, 0.948], [4.003, 1.401, 2.982], [5.99, 2.821, 2.974], [5.985, 4.229, 0.983], [4.04, 11.297, 5.001], [4.004, 1.4, 6.933], [5.947, 2.784, 6.941], [5.985, 4.228, 4.965], [4.002, 5.658, 0.992], [4.003, 7.079, 2.982], [5.986, 8.52, 3.02], [5.985, 9.901, 0.985], [3.995, 5.648, 4.957], [4.003, 7.078, 6.933], [5.993, 8.511, 6.898], [5.985, 9.901, 4.966], [7.988, 11.298, 8.921], [7.982, 1.403, 10.915], [2.0, 2.81, 10.915], [2.006, 4.227, 8.916], [7.943, 11.261, 12.894], [7.983, 1.407, 14.865], [2.045, 2.773, 14.865], [2.005, 4.227, 12.898], [7.984, 5.647, 8.916], [7.983, 7.076, 10.915], [2.004, 8.485, 10.91], [2.006, 9.903, 8.916], [0.0, 5.636, 12.898], [7.982, 7.077, 14.866], [1.997, 8.474, 14.87], [2.004, 9.906, 12.897], [3.998, 0.034, 8.88], [4.003, 1.401, 10.915], [5.99, 2.821, 10.906], [5.985, 4.229, 8.915], [4.04, 11.297, 12.933], [4.004, 1.4, 14.865], [5.947, 2.784, 14.873], [5.985, 4.228, 12.898], [4.002, 5.658, 8.924], [4.003, 7.079, 10.914], [5.986, 8.52, 10.952], [5.985, 9.901, 8.918], [3.995, 5.648, 12.889], [4.003, 7.078, 14.866], [5.993, 8.511, 14.83], [5.985, 9.901, 12.899], [7.99, 0.0, 16.864], [7.99, 1.412, 18.861], [1.998, 2.825, 18.861], [1.998, 4.238, 16.864], [7.99, 0.0, 20.859], [7.99, 1.412, 22.856], [1.998, 2.825, 22.856], [1.998, 4.238, 20.859], [7.99, 0.0, 24.854], [7.99, 1.412, 26.851], [1.998, 2.825, 26.851], [1.998, 4.238, 24.854], [7.99, 0.0, 28.849], [7.99, 1.412, 30.847], [1.998, 2.825, 30.847], [1.998, 4.238, 28.849], [7.99, 5.65, 16.864], [7.99, 7.062, 18.861], [1.998, 8.475, 18.861], [1.998, 9.888, 16.864], [7.99, 5.65, 20.859], [7.99, 7.062, 22.856], [1.998, 8.475, 22.856], [1.998, 9.888, 20.859], [7.99, 5.65, 24.854], [7.99, 7.062, 26.851], [1.998, 8.475, 26.851], [1.998, 9.888, 24.854], [7.99, 5.65, 28.849], [7.99, 7.062, 30.847], [1.998, 8.475, 30.847], [1.998, 9.888, 28.849], [3.995, 0.0, 16.864], [3.995, 1.412, 18.861], [5.993, 2.825, 18.861], [5.993, 4.238, 16.864], [3.995, 0.0, 20.859], [3.995, 1.412, 22.856], [5.993, 2.825, 22.856], [5.993, 4.238, 20.859], [3.995, 0.0, 24.854], [3.995, 1.412, 26.851], [5.993, 2.825, 26.851], [5.993, 4.238, 24.854], [3.995, 0.0, 28.849], [3.995, 1.412, 30.847], [5.993, 2.825, 30.847], [5.993, 4.238, 28.849], [3.995, 5.65, 16.864], [3.995, 7.062, 18.861], [5.993, 8.475, 18.861], [5.993, 9.888, 16.864], [3.995, 5.65, 20.859], [3.995, 7.062, 22.856], [5.993, 8.475, 22.856], [5.993, 9.888, 20.859], [3.995, 5.65, 24.854], [3.995, 7.062, 26.851], [5.993, 8.475, 26.851], [5.993, 9.888, 24.854], [3.995, 5.65, 28.849], [3.995, 7.062, 30.847], [5.993, 8.475, 30.847], [5.993, 9.888, 28.849]]}, "superlattice_after_relaxing": {"cell_A": [[7.99, 0.0, 0.0], [0.0, 11.3, 0.0], [0.0, 0.0, 31.845]], "symbols": ["Ga", "As", "Ga", "As", "Ga", "As", "Ga", "As", "Ga", "As", "Ga", "As", "Ga", "As", "Ga", "As", "Ga", "As", "Ga", "As", "Ga", "P", "Ga", "As", "Ga", "As", "Ga", "As", "Ga", "As", "Ga", "P", "Ga", "As", "Ga", "As", "Ga", "As", "Ga", "As", "Ga", "As", "Ga", "As", "Ga", "As", "Ga", "As", "Ga", "As", "Ga", "As", "Ga", "P", "Ga", "As", "Ga", "As", "Ga", "As", "Ga", "As", "Ga", "P", "Ge", "Ge", "Ge", "Ge", "Ge", "Ge", "Ge", "Ge", "Ge", "Ge", "Ge", "Ge", "Ge", "Ge", "Ge", "Ge", "Ge", "Ge", "Ge", "Ge", "Ge", "Ge", "Ge", "Ge", "Ge", "Ge", "Ge", "Ge", "Ge", "Ge", "Ge", "Ge", "Ge", "Ge", "Ge", "Ge", "Ge", "Ge", "Ge", "Ge", "Ge", "Ge", "Ge", "Ge", "Ge", "Ge", "Ge", "Ge", "Ge", "Ge", "Ge", "Ge", "Ge", "Ge", "Ge", "Ge", "Ge", "Ge", "Ge", "Ge", "Ge", "Ge", "Ge", "Ge"], "positions_A": [[7.989, 11.276, 0.959], [7.981, 1.316, 3.0], [1.998, 2.718, 2.991], [1.996, 4.199, 1.027], [7.942, 11.187, 4.981], [7.983, 1.335, 6.948], [2.045, 2.701, 6.937], [2.005, 4.15, 4.967], [7.987, 5.638, 0.975], [7.98, 6.996, 3.018], [2.0, 8.394, 2.991], [1.997, 9.846, 1.01], [-0.001, 5.556, 4.988], [7.982, 7.002, 6.95], [1.996, 8.4, 6.938], [2.004, 9.834, 4.967], [3.996, -0.023, 0.97], [4.003, 1.315, 3.018], [5.991, 2.733, 2.973], [5.993, 4.201, 1.009], [4.04, 11.224, 5.031], [4.002, 1.329, 6.954], [5.945, 2.711, 6.943], [5.984, 4.15, 4.963], [3.998, 5.635, 0.967], [4.004, 6.998, 3.001], [5.989, 8.435, 3.046], [5.993, 9.848, 1.029], [3.995, 5.57, 4.972], [4.002, 7.003, 6.945], [5.992, 8.434, 6.903], [5.984, 9.83, 4.98], [7.988, 11.224, 8.932], [7.982, 1.33, 10.928], [2.0, 2.735, 10.91], [2.005, 4.154, 8.916], [7.943, 11.176, 12.9], [7.983, 1.362, 14.855], [2.053, 2.738, 14.896], [2.005, 4.144, 12.892], [7.984, 5.572, 8.929], [7.983, 7.002, 10.926], [2.003, 8.41, 10.906], [2.005, 9.828, 8.915], [-0.0, 5.55, 12.903], [7.981, 7.035, 14.848], [1.997, 8.448, 14.902], [2.004, 9.824, 12.889], [3.998, -0.042, 8.892], [4.002, 1.328, 10.924], [5.989, 2.746, 10.903], [5.984, 4.156, 8.914], [4.041, 11.211, 12.935], [4.005, 1.343, 14.853], [5.939, 2.751, 14.909], [5.986, 4.144, 12.894], [4.0, 5.585, 8.935], [4.002, 7.004, 10.926], [5.986, 8.444, 10.942], [5.985, 9.827, 8.915], [3.995, 5.56, 12.896], [4.004, 7.036, 14.851], [5.993, 8.493, 14.845], [5.985, 9.821, 12.876], [7.99, 0.023, 16.901], [7.992, 1.503, 18.852], [1.998, 2.919, 18.862], [2.009, 4.248, 16.815], [7.991, 0.075, 20.843], [7.99, 1.487, 22.842], [1.998, 2.901, 22.855], [1.997, 4.318, 20.862], [7.991, 0.077, 24.84], [7.99, 1.489, 26.836], [1.998, 2.902, 26.857], [1.998, 4.313, 24.855], [7.991, 0.091, 28.838], [7.992, 1.445, 30.867], [1.997, 2.858, 30.814], [1.998, 4.328, 28.852], [7.987, 5.655, 16.873], [7.992, 7.143, 18.831], [2.001, 8.564, 18.856], [2.003, 9.926, 16.83], [7.99, 5.732, 20.839], [7.991, 7.14, 22.841], [1.998, 8.552, 22.857], [1.997, 9.96, 20.859], [7.99, 5.727, 24.839], [7.991, 7.141, 26.836], [1.998, 8.554, 26.855], [1.998, 9.964, 24.854], [7.99, 5.74, 28.837], [7.992, 7.091, 30.87], [1.998, 8.501, 30.806], [1.997, 9.978, 28.851], [3.996, 0.055, 16.847], [3.994, 1.505, 18.832], [5.993, 2.914, 18.868], [5.982, 4.249, 16.829], [3.995, 0.072, 20.827], [3.996, 1.486, 22.832], [5.993, 2.901, 22.856], [5.994, 4.317, 20.864], [3.996, 0.078, 24.836], [3.996, 1.489, 26.836], [5.993, 2.902, 26.855], [5.993, 4.313, 24.855], [3.995, 0.09, 28.841], [3.994, 1.446, 30.873], [5.994, 2.853, 30.806], [5.993, 4.327, 28.849], [3.999, 5.676, 16.892], [3.994, 7.148, 18.849], [5.99, 8.561, 18.841], [5.988, 9.927, 16.812], [3.996, 5.728, 20.846], [3.996, 7.139, 22.844], [5.993, 8.553, 22.852], [5.995, 9.96, 20.848], [3.996, 5.727, 24.841], [3.996, 7.141, 26.837], [5.993, 8.555, 26.859], [5.993, 9.964, 24.854], [3.996, 5.739, 28.836], [3.993, 7.091, 30.866], [5.993, 8.498, 30.822], [5.993, 9.977, 28.861]]}, "run_times": ["r²SCAN+rVV10 relaxation of a strained layer in VASP, 2 runs (4 to 32 atoms): 65 to 1,802 s each on 16 vCPUs (AMD EPYC, Intel Xeon).", "r²SCAN and HSE06 levels of a strained layer in VASP, 2 runs (4 to 32 atoms): 246 to 2,080 s each on 16 vCPUs (AMD EPYC, Intel Xeon).", "r²SCAN levels of a strained layer, without and with spin–orbit coupling, in VASP, 2 runs (4 to 32 atoms): 62 to 796 s each on 16 vCPUs (AMD EPYC, Intel Xeon).", "r²SCAN relaxation of the superlattice in VASP (128 atoms): 1,282 s on 60 vCPUs (Intel Xeon)."]}